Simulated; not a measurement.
{"formula": "FrUBr6", "space_group": "R-3m", "property": "altermagnetism and spin splitting", "method": {"name": "r²SCAN+U (U = 1 eV on uranium)", "program": "dft", "known_error": "Its classing of a given order agreed with a second analysis for all 137 antiferromagnets in our tests, so it is as sure as the calculated order and structure."}, "notes": ["These values belong to the calculated collinear order, which may well not be the real one, and another order would have others.", "The values leave out spin–orbit coupling.", "The remaining notes are on the crystal's structure and ground state.", "Nearly all the compounds of Fr from which the hull is built are copies of like elements' compounds, so a missing competing phase is likelier than usual.", "The moments on uranium are the spins alone, without the orbital moment, which opposes the spin and is usually as large or larger. The real moments on uranium, and their order, may be quite different, or they may vanish.", "In our tests on UO₂, CeO₂ and CeF₃, the gap in r²SCAN+U was about 1 to 3 eV too narrow (against the measured gaps in Chen and Kaltsoyannis, J. Phys. Chem. C 126, 11426, 2022; Lukens et al., Chemical Science, 2023; and Itoh et al., Journal of Luminescence, 2009).", "With spin–orbit coupling a gap in r²SCAN+U is usually too narrow, so it needn't be nearer the real one than the gap without.", "r²SCAN+U can choose the wrong magnetic order, or give one to a crystal that really has none."], "structure": {"cell": {"a": 7.583, "c": 20.729}, "sites": [["Fr", "3a", 0, 0, 0], ["U", "3b", 0, 0, 0.5], ["Br", "18h", 0.1669, 0.8331, 0.4246]], "relaxed_in": "r²SCAN+U (U = 1 eV on uranium)", "starting_structure": "a guess, made by putting other elements into another crystal's structure, with its cell estimated from like compounds, by learned potentials and a fit to DFT's volumes"}, "values": {"is_altermagnet": false, "largest_spin_moment_within_a_sphere_μB": 1.25}, "ground_state": {"method": "r²SCAN+U", "program": "dft", "energy_above_hull_meV_per_atom": 0, "magnetic_order": "antiferromagnetic"}, "notes_on_the_results": {"notes": ["In the calculated order, spins are opposed in 2/3 of the U–U pairs at 7.58 Å and in 2/3 at 8.18 Å. The real crystal's pattern can be another.", "It isn't an altermagnet, since a translation takes one spin's atoms to the other's, which makes the two spins' bands the same at every k-point. None of the orders that were searched is one.", "The remaining notes are on the crystal's structure and ground state.", "The spins lie 7.6 Å or more apart and hardly couple, so they would be paramagnetic at all but the lowest temperatures."]}}